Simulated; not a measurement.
{"formula": "Mn3SnO8", "space_group": "P2", "property": "relaxed structure and formation energy", "method": {"name": "r²SCAN+U (U = 1.7 eV on Mn)", "program": "dft", "known_error": "On oxides and halides with a U in our tests, it missed measured formation enthalpies by 0.03 eV per atom and volumes by 1% on average. Its competing phases and elements may have used any of our builds. Put on one zero, their energies agreed within 0.13 meV per atom in nine of ten, but about one magnetic run in fifty ended in another state."}, "notes": ["A learned potential took the relaxation's first steps, and DFT finished it. No distortion of lower symmetry was looked for, except any that an order of spins or orbitals brings, so the crystal may be unstable against one.", "The values with spin–orbit coupling rest on a further run, with no atom moved and the spins started along c. All the others leave it out.", "The hull is built from a list of measured and predicted phases of these elements, in the same method. Most of those were relaxed by a learned potential and then loosely by DFT, which in a few left the potential's cell as it was.", "The energies of the metals with a U, and of O₂, F₂ and Cl₂, each have a shift that is fitted to measured formation enthalpies.", "A label such as Mn1 counts that element's sites, in the structure's order.", "The formation energy is relative to Mn's fitted energy, grey Sn and O₂'s fitted energy.", "Its gap is called direct or indirect in the zone of the magnetic cell, which is twice as large as the crystal's primitive cell and folds its bands.", "In our tests on oxides, the gap in r²SCAN with a U missed measured ones by 0.5 eV on average, and was about as often too wide as too narrow.", "r²SCAN+U can choose the wrong magnetic order, or give one to a crystal that really has none."], "values": {"formation_energy_eV_per_atom": -1.813, "energy_above_hull_meV_per_atom": 59, "band_gap_eV": 1.14, "gap_is_direct": false, "least_direct_gap_eV": 1.29, "density_g_per_cm3": 5.8, "volume_Å3_per_atom": 9.82, "magnetic_order": "antiferromagnetic", "kind_of_order_is_decided_in_this_method": true, "net_moment_μB_per_formula_unit": 0.0, "formation_energy_with_spin_orbit_eV_per_atom": -1.811, "band_gap_with_spin_orbit_eV": 1.14, "dimensions_of_bonding": 3, "is_polar": true, "nearest_neighbours_Å": {"Mn–O": 1.86, "Sn–O": 2.02}, "neighbours": {"Mn1, Mn2 and Mn3": "6 O at 1.86 to 1.95 Å [MnO₆ octahedron, angles 79 to 100°]", "Sn": "6 O (4 at 2.02 and 2 at 2.08 Å) [SnO₆ octahedron, angles 78 to 101°]", "O1": "2 Mn at 1.86 and 1.88 Å and 1 Sn at 2.02 Å", "O2": "3 Mn (1 at 1.90, 1 at 1.94 and 1 at 1.95 Å)", "O3 and O4": "2 Mn at 1.88 to 1.93 Å and 1 Sn at 2.02 to 2.08 Å"}, "shortest_distances_of_other_pairs_Å": {"Mn–Mn": 2.92, "Mn–Sn": 2.99}, "lowest_mixture_of_other_formulas": [{"formula": "MnO2", "space_group": "P4_2/mnm", "share_of_atoms": 0.5, "formation_energy_eV_per_atom": -1.836, "structure_is_from": "the Materials Project"}, {"formula": "MnSnO4", "space_group": "Pbcn", "share_of_atoms": 0.5, "formation_energy_eV_per_atom": -1.909, "structure_is_from": "our own calculations"}], "energy_above_that_mixture_meV_per_atom": 59}, "structure": {"cell": {"a": 4.418, "b": 5.418, "c": 4.922, "beta": 91.23}, "sites": [["Mn", "1a", 0, 0, 0], ["Mn", "1b", 0, 0.7101, 0.5], ["Mn", "1c", 0.5, 0.5132, 0], ["Sn", "1d", 0.5, 0.1996, 0.5], ["O", "2e", 0.2144, 0.9637, 0.6804], ["O", "2e", 0.2388, 0.7527, 0.1767], ["O", "2e", 0.2601, 0.2527, 0.1504], ["O", "2e", 0.2636, 0.487, 0.6776]], "relaxed_in": "r²SCAN+U (U = 1.7 eV on Mn)", "before_relaxation": {"source": "a calculated one from the Alexandria database", "space_group": "P2", "cell": {"a": 4.505, "b": 5.519, "c": 5.016, "beta": 91.27}, "sites": [["Mn", "1a", 0, 0, 0], ["Mn", "1b", 0, 0.7078, 0.5], ["Mn", "1c", 0.5, 0.5136, 0], ["Sn", "1d", 0.5, 0.198, 0.5], ["O", "2e", 0.2179, 0.96, 0.6815], ["O", "2e", 0.241, 0.7546, 0.1792], ["O", "2e", 0.2597, 0.2523, 0.1532], ["O", "2e", 0.2617, 0.4809, 0.6774]]}}, "notes_on_the_results": {"notes": ["Through their 6 O, Mn1 and Mn2 each share edges with 2 Mn, and corners with 4 Mn (Mn–O–Mn 126 to 135°) and 4 Sn. Through its 6 O, Mn3 shares edges with 2 Sn, and corners with 8 Mn (Mn–O–Mn 126 to 135°). Through its 6 O, Sn shares edges with 2 Mn, and corners with 8 Mn.", "Another structure of this formula, one from the Materials Project in space group P6_3mc, lies 5 meV per atom above the crystal, which counts as a tie, and its volume is about 12% larger.", "Occupations of the d shells' natural orbitals, out of 1 for each spin, with U = 1.7 eV on Mn: Mn1, majority 0.99 × 3, 0.48, 0.46 and minority 0.32, 0.31, 0.14, 0.13, 0.12; Mn2, majority 0.99 × 3, 0.48, 0.46 and minority 0.32, 0.31, 0.15, 0.12, 0.11; Mn3, majority 0.99 × 3, 0.49, 0.48 and minority 0.32, 0.30, 0.14, 0.13, 0.11."]}, "run_times": {"relaxation_and_ground_state": ["The learned potential PET-OMat, first guess at the structure, which DFT may not use (12 atoms): 9 s on 4 vCPUs (AMD EPYC).", "r²SCAN+U single point, 9 runs (12 atoms): from 14 s (144 k-points, light settings) to 25 s (144 k-points, spin-polarised, light settings) on 4 vCPUs (AMD EPYC), summing to 3.2 min.", "r²SCAN+U single point, 22 runs (spin-polarised): from 11 s (24 atoms, 80 k-points, light settings) to 30 s (24 atoms, 168 k-points) on 16 vCPUs (AMD EPYC), summing to 6.2 min.", "r²SCAN+U relaxation, 4 runs (spin-polarised): from 15 s (12 atoms, 90 k-points, 5 steps) to 21 s (24 atoms, 48 k-points, 5 steps) on 16 vCPUs (AMD EPYC), summing to 73 s.", "r²SCAN+U single point with band energies, 4 runs (24 atoms, spin-polarised): from 9 s (3×3×3 k-mesh, bands at 14 k-points) to 47 s (168 k-points, bands at 162 k-points) on 16 vCPUs (AMD EPYC), summing to 2.2 min.", "r²SCAN+U+SOC single point with band energies (24 atoms, 3×3×3 k-mesh, bands at 14 k-points): 29 s on 16 vCPUs (AMD EPYC).", "Together these used 2.9 vCPU-hours."]}}